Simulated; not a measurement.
{"subject": "Segregation of H as an interstitial to the coincidence interface of tetragonal MoSi2(110) with N-terminated WC-type TaN(0001)", "series": ["Guests as interstitials at the coincidence interface of tetragonal MoSi2(110) with N-terminated WC-type TaN(0001), in which the guest changes", "H as an interstitial at the interfaces of MoSi2 (C11b), in which the other material or the faces that meet changes"], "method": "Plane-wave PAW r²SCAN, at a cutoff of 510 eV, with no spin–orbit coupling, zero-point energy or entropy. The periodic cell has 141 sites and one guest for every 0.71 nm² of the interface, 9.0 Å from its images. Its size is fixed, and its second interface, whose atoms are held, is 14.3 Å away across the MoSi2. The learned potential PET-MAD proposed forms at the interface from 66 starts. r²SCAN relaxed 6 of those forms, mostly the likeliest to be lowest. The perfect crystal, in a cell of 81 sites, was searched likewise. The potential also started the guest on the host's sites, with that atom pushed into a hole or onto the face, and in further holes. Forms that DFT found lower from those are included. Throughout, the perfect crystal included, the guest is an added atom. It may prefer another sort of site, which isn't compared here. A guest beside a vacancy wasn't tried, and a large one may lie lower there. Nor was it tried on the sites of the TaN or inside that, where it may lie lower. Relaxations ran to 0.015 eV/Å, looser than the program's default, on 6 k-points with a Gaussian smearing of 0.25 eV. Each energy is a single point on 33 k-points, at a smearing of 0.15 eV, with a search for lower electronic states, extrapolated to no smearing. In those the program solves a few k-points and interpolates to the rest, which isn't its default, and the search's trials take a coarser mesh. The other cells' meshes are about as dense. The other methods are such single points on r²SCAN's lowest structures, scaled to their own volume of MoSi2: PBEsol (480 eV, lengths × 0.9978) and RPBE (480 eV, lengths × 1.0101). Neighbours are an element's atoms up to 1.25 times as far as its nearest. A segregation energy is a form's energy less that of the guest's lowest form in the perfect crystal, so a negative one means that the interface binds it. The perfect crystal's lowest form was also relaxed in r²SCAN in a cell of 432 sites. That changes its lowest energy by -0.05 eV in r²SCAN, -0.05 eV in PBEsol and -0.05 eV in RPBE, and the segregation energies count from there. Whether the guest would dissolve or precipitate isn't tested.", "known_errors": "In our tests on 6 cases at interfaces, twice the area moved the lowest segregation energy by 0.04 eV on average (8% of the mean size, and at most 0.11 eV), and the change in the work of separation by 0.07 eV on average (8% of the mean size, and at most 0.18 eV). Harder searches on other potentials found a form over 0.05 eV lower, in the bulk or at the interface, in none of 20 random cases, and on the faces in 4 of 20. None of those tests had a compound wire or SiO2. An added guest in a conducting compound has many forms. In MoSi2 and WSi2 a defect's energy can converge slowly with the cell's size. So a weak binding's sign may differ at a lower coverage. ", "lab_check": "Too few measurements could be compared to pass or fail our segregation energies at interfaces. Against the only one, a loosely measured enthalpy at Al's interface with Al₂O₃, r²SCAN bound the guest too weakly, by 57% of the measured size.", "clean_interface": {"method": "r²SCAN", "surface_cells_of_wire_and_partner": [4, 9], "angle_between_their_shortest_lattice_vectors_deg": 0.1, "wire_strain_percent": 0, "partner_principal_strains_percent": [2.8, 2.5], "wire_thickness_A": 14.3, "partner_thickness_A": 10.6, "wire_atoms_in_a_full_layer": 12, "wire_atoms_added_at_the_interface": 6, "wires_outer_layers": [{"atoms": 6, "spacing_from_the_partners_first_layer_A": 1.35}, {"atoms": 12, "spacing_from_the_partners_first_layer_A": 3.45}], "pairs_across_the_interface": {"Mo-N": {"shortest_A": 2.06, "within_2.7_A": {"pairs_per_nm2": 8.5, "mean_A": 2.26}}, "Mo-Ta": {"shortest_A": 2.85, "within_3.89_A": {"pairs_per_nm2": 7.1, "mean_A": 3.18}}, "Si-N": {"shortest_A": 1.71, "within_2.18_A": {"pairs_per_nm2": 9.9, "mean_A": 1.8}}, "Si-Ta": {"shortest_A": 2.56, "within_3.37_A": {"pairs_per_nm2": 7.1, "mean_A": 2.83}}}, "work_of_separation_J_m2": 3.42, "parted_face": "The faces keep the interface's own arrangement or number of atoms, so they aren't both perfect.", "work_of_adhesion_against_a_perfect_face_J_m2": 2.63, "work_of_parting_one_layer_within_the_wire_J_m2": 4.0, "found_by": "learned potentials' searches over translations and the number of the wire's formula units, with the lowest forms relaxed in r²SCAN. The orientation and termination were chosen, and the interface was kept sharp.", "antisites": "The clean interface already has Si near a site of the crystal's Mo (0.3 Å from the plane). Sites here are named by their atoms in the clean cell. So a guest or vacancy in such an atom's place is really on the other sublattice, and its binding includes that antisite's removal, while the other element in its place restores the crystal's order."}, "in_the_perfect_crystal": [{"form": "interstitial", "r²SCAN": {"nearest_site_of_the_clean_cell_A": 1.65, "guest_to_neighbours_A": {"Si": [1.8, 1.8], "Mo": [1.84, 1.84]}, "guest_Voronoi_volume_A3": 7.6, "largest_move_of_the_host_A": 0.15, "guest_Bader_charge_e": -0.62}}], "at_the_interface": [{"form": "interstitial, 0.5 Å from the plane, towards the TaN", "such_places_per_nm2": 1.41, "r²SCAN": {"nearest_site_of_the_clean_cell_A": 0.93, "guest_to_neighbours_A": {"N": [1.02]}, "guest_Voronoi_volume_A3": 14.0, "largest_move_of_the_host_A": 1.14, "guest_Bader_charge_e": 0.37, "segregation_energy_eV": -1.87}}, {"form": "interstitial, 0.5 Å from the plane, towards the TaN", "such_places_per_nm2": 1.41, "r²SCAN": {"nearest_site_of_the_clean_cell_A": 1.1, "guest_to_neighbours_A": {"N": [1.02]}, "guest_Voronoi_volume_A3": 13.6, "largest_move_of_the_host_A": 0.18, "guest_Bader_charge_e": 0.38, "segregation_energy_eV": -1.63}}, {"form": "interstitial, 0.4 Å from the plane, towards the TaN", "such_places_per_nm2": 1.41, "r²SCAN": {"nearest_site_of_the_clean_cell_A": 1.02, "guest_to_neighbours_A": {"N": [1.03]}, "guest_Voronoi_volume_A3": 12.1, "largest_move_of_the_host_A": 0.23, "guest_Bader_charge_e": 0.36, "segregation_energy_eV": -1.56}}, {"form": "interstitial, 0.4 Å from the plane, towards the TaN", "such_places_per_nm2": 1.41, "r²SCAN": {"nearest_site_of_the_clean_cell_A": 0.97, "guest_to_neighbours_A": {"N": [1.05]}, "guest_Voronoi_volume_A3": 12.0, "largest_move_of_the_host_A": 1.12, "guest_Bader_charge_e": 0.35, "segregation_energy_eV": -1.37}}, {"form": "interstitial, 0.3 Å from the plane", "such_places_per_nm2": 1.41, "r²SCAN": {"nearest_site_of_the_clean_cell_A": 1.75, "guest_to_neighbours_A": {"Mo": [1.76, 1.92, 2.18], "Si": [2.18], "N": [2.2, 2.52]}, "guest_Voronoi_volume_A3": 10.4, "largest_move_of_the_host_A": 0.37, "guest_Bader_charge_e": -0.41, "segregation_energy_eV": -1.21}}, {"form": "interstitial, 0.6 Å from the plane", "such_places_per_nm2": 1.41, "r²SCAN": {"nearest_site_of_the_clean_cell_A": 1.57, "guest_to_neighbours_A": {"Mo": [1.77], "Si": [1.8, 2.15]}, "guest_Voronoi_volume_A3": 12.2, "largest_move_of_the_host_A": 0.28, "guest_Bader_charge_e": -0.37, "segregation_energy_eV": -1.14}}], "lowest_form": {"segregation_energy_eV": {"r²SCAN": -1.87, "PBEsol": -1.67, "RPBE": -1.69}, "agreement": "The methods agree on the sign. In r²SCAN, PBEsol and RPBE the interface binds the guest. They span 0.20 eV, or 11% of the largest."}, "cohesion": {"method": "The cell is parted between its two materials by 13 Å of vacuum, with a dipole correction, and relaxed. The change in the work of separation is the guest's energy on the faces less that in its lowest form at the interface (Rice and Wang's measure), so a positive one strengthens it and a negative one embrittles it. This is ideal brittle parting, with no plasticity, and it matters only as far as the guest gathers there. r²SCAN relaxed 9 of the potential's forms on the faces. The two materials stay joined at the cell's second interface.", "lab_check": "This sort missed its lab check, of the sign of a guest's effect on adhesion. With the guest in the lowest form that counted on either face, r²SCAN (in some cases r²SCAN+rVV10) had the right sign in 12 of 13 cases where it lowers a measured adhesion, and in 6 of 11 where it raises one (3 of 11 before we found values on oxides' faces unsound, and stopped counting them). With the guest kept on the wire's face those were 9 of 13 and 9 of 11. Most of the measurements are loose, and a bare face can be far more reactive than a real one.", "doubts": ["Some of these results are doubtful; see the notes after them."], "with_the_guest_on_the_face_of_the_wire": {"form": "added, 0.6 Å beyond the outermost plane of the face of MoSi2", "r²SCAN": {"guest_to_neighbours_A": {"Mo": [1.86, 1.88]}, "largest_move_of_the_host_A": 0.05, "guest_Bader_charge_e": -0.44, "change_in_work_function_eV": 0.04, "segregation_energy_eV": -2.35}, "change_in_work_of_separation_eV_per_guest": {"r²SCAN": -0.48, "PBEsol": -0.47, "RPBE": -0.48}, "at_this_coverage": {"r²SCAN": {"J_m2": -0.11, "percent_of_the_clean_work": -3.2}}, "agreement": "The methods agree on the sign. In r²SCAN, PBEsol and RPBE it lowers the work of this parting, which isn't the easiest. They span 0.01 eV, or 2% of the largest."}, "with_the_guest_on_the_face_of_the_other_material": {"form": "added, 1.1 Å beyond the outermost plane of the face of TaN", "r²SCAN": {"guest_to_neighbours_A": {"N": [1.02]}, "largest_move_of_the_host_A": 0.09, "guest_Bader_charge_e": 0.43, "change_in_work_function_eV": -0.46, "segregation_energy_eV": -2.45}, "change_in_work_of_separation_eV_per_guest": {"r²SCAN": -0.58, "PBEsol": -0.56, "RPBE": -0.57}, "at_this_coverage": {"r²SCAN": {"J_m2": -0.13, "percent_of_the_clean_work": -3.8}}, "agreement": "The methods agree on the sign. In r²SCAN, PBEsol and RPBE it lowers the work of separation of the interface. They span 0.02 eV, or 3% of the largest."}, "notes_on_the_results": {"doubts": ["Relaxed again without the guest, the host of the form on the MoSi2 ends in another form, 0.15 eV below the clean parted cell in r²SCAN. The guest's energies there count from that host. If it takes that form only once the guest has gone, they're too high by as much.", "In r²SCAN, on the faces, the cell without the guest is magnetic, which may be an artefact.", "So its faces are metastable, and the value of a guest that disturbs them is unsure by up to about 0.9 eV."]}}, "structure": {"about": "The lowest form at the interface, relaxed in r²SCAN, in Å, from the guest outwards. The interface is normal to z.", "cell": [[9.035, 0.0, 0.0], [4.496, 7.837, 0.0], [0.503, -0.389, 24.841]], "atoms": "H 0.00 0.00 0.00; N -0.05 0.07 1.01; Si 0.04 2.59 -0.24; Si 0.51 -0.52 -2.51; Ta 1.45 -0.76 2.21; Ta -1.55 -0.80 2.19; Ta -0.04 1.81 2.25; N 1.57 -2.46 0.88; N 2.96 0.01 0.85; Si -3.00 0.21 -0.79; N -1.55 -2.54 0.99; Si -1.65 0.78 -2.58; N -3.02 0.12 0.92; N -1.41 2.75 0.81; N 1.42 2.73 0.88; Si -1.17 -3.05 -0.61; Mo 0.49 2.09 -2.56; Si 3.00 -1.61 -0.03; Mo -1.83 -1.78 -2.61; N -0.05 0.08 3.66; Si 2.71 0.63 -2.45; Mo 3.19 2.19 -0.59; Si 0.43 -3.02 -2.48; Ta 0.01 -3.38 2.22; Ta 2.94 1.80 2.21; Ta -3.03 1.83 2.18; Mo 2.72 -1.90 -2.55; Si -1.77 3.33 -2.48; N 1.47 -2.52 3.68; N -1.55 -2.53 3.65; N 2.96 0.10 3.65; N -3.05 0.11 3.64; N 1.46 2.73 3.64; N -1.56 2.70 3.65; Si -4.14 -0.64 -2.61; Si -0.65 -1.21 -4.77; Ta -3.09 -3.35 2.16; Si -0.63 1.41 -4.81; Mo 1.62 0.09 -4.78; Si 2.60 3.50 -2.57; Ta -4.54 -0.75 2.19; N 4.46 2.68 1.01; Ta 1.45 -0.77 5.08; N -4.70 -2.42 0.90; Ta -1.56 -0.77 5.07; Ta -0.06 1.84 5.07; Mo -2.91 0.10 -4.78; Si 1.62 -2.54 -4.78; Si 1.61 2.69 -4.80; Si -4.09 -3.15 -2.51; Mo 5.01 2.00 -2.54; Ta -0.05 -3.38 5.09; Si -2.90 -2.51 -4.78; Mo -0.63 -3.84 -4.76; Ta 2.95 1.85 5.07; Si -2.92 2.69 -4.75; Ta -3.07 1.84 5.05; Si 3.88 1.39 -4.74; N -4.56 -2.51 3.65; N 4.47 2.71 3.66; N -0.06 0.11 6.49; Mo 5.62 3.67 -0.39; Ta -3.06 -3.38 5.06; Ta -4.56 -0.77 5.06; Si 0.51 -0.57 -7.03; N 2.95 0.11 6.46; N 1.46 -2.51 6.49; N -1.56 -2.51 6.51; N -3.07 0.11 6.46; N 1.45 2.72 6.47; N -1.58 2.71 6.46; Si -5.19 -1.24 -4.81; Ta -6.05 -3.41 2.20; Si -1.78 0.72 -7.05; Mo 0.49 2.04 -7.05; Mo -1.76 -1.89 -7.03; Si 2.75 0.73 -7.03; Si 0.49 -3.20 -7.04; Mo 2.76 -1.88 -7.05; Si -1.76 3.35 -7.04; Mo -5.16 -3.84 -4.78; Ta -0.07 1.88 7.90; Si -4.01 -0.57 -7.05; Ta 1.44 -0.76 7.97; Ta -1.57 -0.76 7.99; Si 2.76 3.35 -7.04; N -4.57 -2.49 6.47; N 4.45 2.72 6.47; Ta -6.07 -3.38 5.06; Ta 2.96 1.84 7.92; Ta -0.06 -3.37 8.00; Ta -3.11 1.84 7.91; Si -4.03 -3.20 -7.05; Mo 5.01 2.04 -7.04; N -0.08 0.27 9.13; Ta -3.08 -3.38 7.93; Ta -4.58 -0.74 7.91; Si -0.64 -1.25 -9.28; Mo 1.64 0.07 -9.29; Si -0.61 1.39 -9.32; N 2.93 0.10 9.12; N 1.58 -2.58 9.13; N -3.10 0.12 9.12; N -1.68 -2.56 9.21; N -1.58 2.72 9.19; Mo -2.88 0.06 -9.29; N 1.39 2.71 9.25; Si 1.66 -2.54 -9.32; Si 1.61 2.67 -9.33; Si -2.87 -2.54 -9.29; Si -2.89 2.68 -9.30; Mo -0.64 3.98 -9.32; Si 3.92 1.39 -9.30; N 4.44 2.70 9.12; Ta -6.06 -3.38 7.90; N -4.61 -2.52 9.25; Si -5.15 -1.25 -9.32; Mo 3.88 3.99 -9.30; Si -0.13 0.79 10.85; Mo 2.21 -0.31 11.07; Si -2.29 2.31 10.84; Si 2.13 2.31 10.90; Mo -0.11 3.58 10.79; Mo -2.41 -0.31 11.10; Si 2.01 -2.90 10.85; Si -0.04 -1.62 11.34; Si 0.55 -0.58 -11.46; Si -2.25 -2.90 10.91; Si -1.77 0.74 -11.57; Mo 0.51 2.02 -11.60; Mo -1.76 -1.91 -11.52; Si 2.75 0.70 -11.52; Si -4.59 -1.69 10.90; Si 0.54 -3.24 -11.56; Mo 2.79 -1.90 -11.60; Si 4.39 0.95 11.25; Si -3.99 -0.60 -11.57; Si -1.72 3.34 -11.69; Si 2.77 3.34 -11.57; Mo 4.41 3.51 11.10; Si -4.02 -3.22 -11.62; Mo 5.04 2.02 -11.52"}, "run_times": ["relaxations with the learned potential PET-MAD, which propose the guest's sites, 4 runs (81 to 141 atoms): 61 to 238 s each on 16 vCPUs (AMD EPYC, Intel Xeon).", "r²SCAN relaxation, 34 runs (81 to 142 atoms): 67 to 7,790 s each on 8 vCPUs (AMD EPYC, Intel Xeon).", "r²SCAN single point, with a search for lower electronic states, in the DFT code, 4 runs (81 to 82 atoms): 295 to 420 s each on 8 vCPUs (AMD EPYC).", "PBEsol stresses of the perfect crystal, for its lattice, in the DFT code (3 atoms): 20 s on 16 vCPUs (AMD EPYC).", "PBEsol single point, with a search for lower electronic states, in the DFT code, 4 runs (81 to 82 atoms): 134 to 259 s each on 8 vCPUs (AMD EPYC, Intel Xeon).", "RPBE stresses of the perfect crystal, for its lattice, in the DFT code (3 atoms): 19 s on 16 vCPUs (AMD EPYC).", "RPBE single point, with a search for lower electronic states, in the DFT code, 4 runs (81 to 82 atoms): 167 to 208 s each on 8 vCPUs (AMD EPYC, Intel Xeon).", "r²SCAN single point, with a search for lower electronic states, in the DFT code, 2 runs (141 atoms): 48 to 127 s each on one H200.", "r²SCAN single point, with a search for lower electronic states, in the DFT code, 6 runs (142 atoms): 495 to 818 s each on 16 vCPUs (AMD EPYC, Intel Xeon).", "PBEsol single point, with a search for lower electronic states, in the DFT code, 3 runs (141 to 142 atoms): 24 to 34 s each on one H200.", "RPBE single point, with a search for lower electronic states, in the DFT code, 3 runs (141 to 142 atoms): 24 to 45 s each on one H200.", "r²SCAN single point, with a search for lower electronic states, in the DFT code, 5 runs (141 to 433 atoms): 56 to 197 s each on one H100.", "PBEsol single point, with a search for lower electronic states, in the DFT code, in which at least one calculation stopped for want of memory: 202 s on 16 vCPUs (Intel Xeon 6975P-C).", "PBEsol single point, with a search for lower electronic states, in the DFT code (142 atoms): 384 s on 32 vCPUs (Intel Xeon).", "RPBE single point, with a search for lower electronic states, in the DFT code, in which at least one calculation stopped for want of memory: 249 s on 16 vCPUs (AMD EPYC 9755).", "RPBE single point, with a search for lower electronic states, in the DFT code (142 atoms): 780 s on 32 vCPUs (Intel Xeon).", "PBEsol single point, with a search for lower electronic states, in the DFT code, 4 runs (141 to 433 atoms): 26 to 41 s each on one H100.", "RPBE single point, with a search for lower electronic states, in the DFT code, 4 runs (141 to 433 atoms): 25 to 46 s each on one H100.", "rev-vdW-DF2 stresses of the perfect crystal, for its lattice, in the DFT code (3 atoms): 36 s on 16 vCPUs (Intel Xeon).", "rev-vdW-DF2 single point, with a search for lower electronic states, in the DFT code, 2 runs (81 to 82 atoms): 142 to 155 s each on 8 vCPUs (AMD EPYC).", "r²SCAN relaxation (433 atoms): 17 s on one H100.", "rev-vdW-DF2 single point, with a search for lower electronic states, in the DFT code, 2 runs (432 to 433 atoms): 31 to 55 s each on one H100."]}